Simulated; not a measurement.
{"title": "A matched pair for the selective deposition of Mo: MoCl₅, with BuSH as the inhibitor, on Cu(100) and on SiO₂", "precursor": "MoCl₅ [molybdenum pentachloride]", "inhibitor": "BuSH [butanethiol]", "series": ["Selective deposition: MoCl₅ [molybdenum pentachloride], after BuSH [butanethiol], on two surfaces. The first is each member in turn, and the second is amorphous SiO₂ with 4.1 OH per nm²"], "method": "Plane-wave PAW DFT, on periodic slabs. Learned potentials quenched any glass and proposed the poses and paths, and r²SCAN+rVV10 refined the lowest, so it gives the structures, bond lengths and charges. The other functionals' energies are single points on those structures, with hybrids only where the slab has a gap. A lower pose or path may exist, and only a few sorts of first reaction were searched. On a layer those were up to three sorts at what is left of the surface, and one attack on the inhibitor.", "known_errors": "Such calculations failed our test of whether they predict a measured selectivity. A kinetic rule, which we fixed beforehand, turned their energies into a call of growth on one surface, on the other, or with no selectivity. It was right for 22 of 50 published cases (44%), where always saying “no selectivity” is right for 25. Of the 25 selective cases it got 6 and had 3 backwards, and it called 9 of the other 25 selective. Where all the functionals agreed it was right for 19 of 38. On 24 further cases it got 11, as does that same guess. This tests the slabs, the energies and that rule together, and says nothing of any one energy's accuracy. The simpler comparisons of rates that are given here weren't tested themselves, and neither they nor the methods' agreement should be read as a forecast of whether or where a film grows. Each surface is one small, ideal patch, which is taken to stay as it is. A rate is that of the most reactive site that was found, however scarce, so a face with few such sites can seem as reactive as one with many. Steps, grain boundaries, dirt, later reactions, the precursor's decomposition in the gas and the growth of nuclei are left out, so a ratio of first steps' rates isn't a film's selectivity. This method's transition states missed our check against measurements: r²SCAN+rVV10 put 18 of 19, mostly of small molecules on silicon and metals, lower against the gas than experiments do, and was off by 0.38 eV on average (76% of their mean size, or 3.7 decades in a rate at 250 °C), and rev-vdW-DF2 by 0.30 eV (59%). A second check judged r²SCAN+rVV10's mean errors by pass marks that we fixed beforehand. Its measurements are mostly of small molecules, and its desorptions mostly of weakly bound ones, near 200 K. The 55 free-energy barriers to desorption from metals were 22% off, mostly too high, which passes, but is no better than guessing one value for all (rev-vdW-DF2 was 30% off, mostly too low, and misses). Without Au and Ag r²SCAN+rVV10's error is 32%, which would miss. The 31 on bare oxides and graphite were 18% off, which passes (rev-vdW-DF2 was 29% off, and misses). The 20 prefactors of desorption were 1.5 decades off, mostly too high, which only just passes, but is no better than guessing one value for all. The 16 free-energy barriers to a first reaction on metals were 26% off, mostly too low, which misses (rev-vdW-DF2 was 26% off, mostly too low, and misses). The 14 free-energy barriers to a layer's decomposition on metals were 51% off, mostly too high, which misses, and is no better than guessing one value for all (rev-vdW-DF2 was 50% off, and misses). The worst was four times too high, in a perfect layer that left its fragments no free site, and 3 more layers gave no value. The 10 chances that a precursor reacts at a collision were 4.2 decades off, too high in 8, which misses, and is no better than guessing one value for all (rev-vdW-DF2 was 4.0 decades off, too high in 8, and misses). About half of those references are our estimates from the dose that saturates a face, whereas the calculation is for its best site. The 12 chances that H₂ or CH₄ reacts at a collision with a metal were 1.6 decades off, too high in 12, which passes (rev-vdW-DF2 was 1.0 decades off, too high in 10, and passes). The 43 full layers' densities were 27% off, which misses. On metals the outcome was right for 42 of 43 molecules that react on heating, and 18 of 27 that leave whole, which misses. Another 5 of its slowest cases hadn't ended. No rate was checked for a precursor of Mo, Ru or Hf, on a native oxide, or for any precursor on a layer. The SiO₂ slab isn't in its lowest form. The values here count from the slab as it was prepared, unless they say otherwise.", "definitions": "Energies are electronic ones, in eV, with no zero-point term. A binding energy, a top and a reaction energy count from the surface and the molecule apart, and are negative where they lie lower. A reaction's top is its highest saddle, or what stands in for one, and its products may lie higher still. Its barrier is that top above the whole molecule's bound state, as it's given. No barrier was searched between that state and the gas or a path's start, so the desorption barrier is taken as the binding's size. A reaction's values are those of the site where its path was followed, and its product may lie lower at another. A table of the fastest reaction's rates takes each method's own fastest at each temperature. But on a layer each reaction's way in from the gas was followed too, and gives the top where it's the harder step. A layer's loss counts from the intact layer, with any co-reactant apart. It's that of one of the better-held molecules, so a weaker one may go sooner, and the last ones later. A method that has no value for it is given r²SCAN+rVV10's in the fates. Those and the uptakes are a freshly dosed layer's, before any co-reactant. A star marks what is bound to the surface, and ·H a molecule or ligand that has taken up a hydrogen.", "rates": {"about": "Rates are by transition-state theory, from each named method's energies on r²SCAN+rVV10's structures, with a value for each temperature. The spread is the range of the methods' logarithms. rev-vdW-DF2 and optB88-vdW are close kin, so their agreement shows little. Gases are ideal, with their translation, rigid rotation, symmetry number and spin. Calculated vibrations are r²SCAN+rVV10's harmonic ones, of the whole molecule and of the surface's light atoms that it engages. A small imaginary one counts as real, and any under 50 cm⁻¹ is raised to that. Vibrations from the clean face are r²SCAN+rVV10's harmonic ones for the same sort of state without the inhibitor, so they leave out any entropy that crowding takes. Estimated vibrations come from a rule of ours, which turns a gas's rigid motions into soft vibrations and is fitted to calculated ones, so their prefactors are only typical ones. On 919 calculated states, most of them outside that fit, it misses the free energy's thermal part by 12% on average (about 13-fold in a rate at 280 °C), and by far more with bulky ligands, so it's shifted to match a like calculated state where there is one. Every site is taken to cover 0.2 nm², to match the calculated one, to ignore its neighbours and to trap each molecule that strikes it while it's empty. Desorption follows from that by detailed balance. “At once” marks a constant over kT/h, about 10¹³ s⁻¹, where this theory fails and no spread is given. A reaction's rate is how fast an unreacted site is converted for good, if that were its only reaction. A product can fall back until its by-product leaves, or until a further step uses it up, which is assumed to take a second. Only the time that a site spends unreacted is counted, unless a reaction's note says otherwise, so a rate can exceed that step's. A layer's group that leaves as a molecule counts as lost only once it's in the gas. An H atom that splits off an arriving molecule on a metal is assumed not to return. The rate includes the wait for a molecule, so it can't exceed the collisions, and methods that all reach that limit may still differ on the barrier. Tunnelling, other conformers and a weakly bound molecule's free gliding are left out, so the spread isn't the whole error. These are single steps on an ideal face, and not rates of growth.", "celsius": [250, 400, 550], "pressures_Pa": {"precursor": 10, "inhibitor": 100}}, "surfaces": {"Cu(100)": {"is": "bare Cu(100)", "work_function_eV": {"r²SCAN+rVV10": 4.66}}, "SiO₂": {"is": "amorphous SiO₂ with 4.1 OH per nm²", "note": "This is one patch of 1.5 nm² of one glass, whose sites differ from each other and from other patches'. It has strained small rings, and hollows about 5 Å deep.", "slab's_band_edges_from_the_vacuum_eV": {"r²SCAN+rVV10": {"highest_filled": -8.15, "lowest_empty": -1.93}, "HSE06-D3(BJ)": {"highest_filled": -9.09, "lowest_empty": -1.75}}}}, "precursor_on_the_clean_surfaces": {"Cu(100)": {"cell": "1.01 nm², 64 atoms before the gas, 4×4 k-points and 510 eV", "whole_molecule": {"held_by": "6 bonds between its Cl and the face's Cu and 4 bonds between its Mo and the face's Cu", "shortest_distances_Å": {"its Cl to the face's Cu": 2.28, "its Mo to the face's Cu": 2.75}, "its_most_stretched_bond": "Mo–Cl, by 14%", "bader_charge_of_the_bound_molecule_e": -1.25, "binding_energy_eV": {"r²SCAN+rVV10": -4.44, "rev-vdW-DF2": -3.18, "optB88-vdW": -3.24, "spread": "1.26 eV (28%)"}, "vibrations": "calculated", "desorption": {"log10_prefactor_per_second_at_400_C": 17.2, "log10_rate_constant_per_second": {"r²SCAN+rVV10": [-24.3, -15.0, -9.2], "rev-vdW-DF2": [-12.1, -5.5, -1.4], "optB88-vdW": [-12.7, -6.0, -1.8], "spread": [12.2, 9.5, 7.8]}}}, "fastest_reaction_by_r²SCAN+rVV10_at_400_C": {"equation": "MoCl₅ → MoCl₄* + Cl*", "doubts": ["Some of these results are doubtful; see the notes after them."], "sort": "scission of its Mo–Cl bond", "lengths_at_its_top_Å": {"Mo–Cl, parting": 3.61}, "bader_charge_of_the_gas's_atoms_at_its_end_e": -1.66, "reaction_energy_eV": {"r²SCAN+rVV10": -4.84, "rev-vdW-DF2": -3.41, "optB88-vdW": -3.47, "spread": "1.43 eV (30%)"}, "vibrations": "calculated", "log10_prefactor_per_second_at_400_C": 12.9, "notes_on_the_results": {"doubts": ["By r²SCAN+rVV10 at 400 °C its product mostly falls back, so its rate rests on the assumed further step, and would be higher if that is quicker, as when its parts move apart on the metal or one of them desorbs.", "Its saddle is very loose, or another motion's."]}}}, "SiO₂": {"cell": "1.45 nm², 101 atoms before the gas, 1×1 k-points and 540 eV", "whole_molecule": {"held_by": "1 bond between its Mo and the face's O and 1 hydrogen bond between its Cl and the face's H", "shortest_distances_Å": {"its Mo to the face's O": 2.28, "its Cl to the face's H": 2.11}, "bader_charge_of_the_bound_molecule_e": -0.04, "binding_energy_eV": {"r²SCAN+rVV10": -1.08, "rev-vdW-DF2": -0.9, "optB88-vdW": -1.18, "HSE06-D3(BJ)": -1.15, "spread": "0.28 eV (26%)"}, "vibrations": "calculated", "desorption": {"log10_prefactor_per_second_at_400_C": 17.6, "log10_rate_constant_per_second": {"r²SCAN+rVV10": [8.3, 10.4, 11.7], "rev-vdW-DF2": [10.0, 11.7, 12.8], "optB88-vdW": [7.4, 9.7, 11.1], "HSE06-D3(BJ)": [7.6, 9.9, 11.3], "spread": [2.6, 2.0, 1.7]}}}, "fastest_reaction_by_r²SCAN+rVV10_at_400_C": {"equation": "O–H* + MoCl₅ → O–MoCl₄* + HCl", "doubts": ["Some of these results are doubtful; see the notes after them."], "sort": "exchange of its Cl with the face's O–H", "lengths_at_its_top_Å": {"O–H, parting": 1.83, "H–Cl, forming": 1.31, "Mo–O, forming": 1.96}, "reaction_energy_with_the_by_product_in_the_gas_eV": {"r²SCAN+rVV10": -0.2, "rev-vdW-DF2": -0.15, "optB88-vdW": -0.4, "HSE06-D3(BJ)": -0.35, "spread": "0.25 eV (125%)"}, "the_same_with_the_product_settled_to_a_lower_form_which_the_rates_do_not_use_eV": {"r²SCAN+rVV10": -0.67, "rev-vdW-DF2": -0.5, "optB88-vdW": -0.65, "HSE06-D3(BJ)": -0.72, "spread": "0.22 eV (33%)"}, "desorption_barrier_of_the_by_product_eV": {"r²SCAN+rVV10": 0.34, "rev-vdW-DF2": 0.31, "optB88-vdW": 0.4, "HSE06-D3(BJ)": 0.37, "spread": "0.09 eV (26%)"}, "vibrations": "calculated", "log10_prefactor_per_second_at_400_C": 13.3, "notes_on_the_results": {"doubts": ["Another proposed path, which might be lower, came to nothing in DFT."]}}, "other_reactions": [{"equation": "MoCl₅ → MoCl₄* + Cl*", "no_result": "DFT followed it, but its top, its product or its rate was unsound, so its values are left out. As calculated it wasn't clearly faster than those that are given, though it might be."}]}}, "inhibitor_on_the_clean_surfaces": {"Cu(100)": {"cell": "1.01 nm², 64 atoms before the gas, 4×4 k-points and 510 eV", "whole_molecule": {"held_by": "1 bond between its S and the face's Cu", "shortest_distances_Å": {"its S to the face's Cu": 2.3}, "bader_charge_of_the_bound_molecule_e": 0.03, "binding_energy_eV": {"r²SCAN+rVV10": -1.25, "rev-vdW-DF2": -0.99, "optB88-vdW": -1.08, "spread": "0.26 eV (21%)"}, "vibrations": "calculated", "desorption": {"log10_prefactor_per_second_at_400_C": 17.0, "log10_rate_constant_per_second": {"r²SCAN+rVV10": [5.9, 8.4, 10.0], "rev-vdW-DF2": [8.4, 10.4, 11.6], "optB88-vdW": [7.5, 9.7, 11.0], "spread": [2.5, 2.0, 1.6]}}}, "fastest_reaction_by_r²SCAN+rVV10_at_400_C": {"equation": "BuSH → SBu* + H*, by S–H scission", "doubts": ["Some of these results are doubtful; see the notes after them."], "sort": "scission of its S–H bond", "lengths_at_its_top_Å": {"S–H, parting": 1.65}, "bader_charge_of_the_gas's_atoms_at_its_end_e": -0.73, "vibrations": "calculated", "log10_prefactor_per_second_at_400_C": 13.2, "notes_on_the_results": {"doubts": ["Its reaction energy is that of a lower form of the product, to which no way was calculated."]}}, "other_reactions": [{"equation": "BuSH → SH* + C₄H₉*", "doubts": ["Some of these results are doubtful; see the notes after them."], "notes_on_the_results": {"doubts": ["At 400 °C its product mostly falls back.", "Its reaction energy is that of a lower form of the product, to which no way was calculated."]}}]}, "SiO₂": {"cell": "1.45 nm², 101 atoms before the gas, 1×1 k-points and 540 eV", "whole_molecule": {"held_by": "2 hydrogen bonds between its S and the face's H", "shortest_distances_Å": {"its S to the face's H": 2.17}, "bader_charge_of_the_bound_molecule_e": 0.09, "binding_energy_eV": {"r²SCAN+rVV10": -0.94, "rev-vdW-DF2": -0.9, "optB88-vdW": -1.14, "HSE06-D3(BJ)": -1.03, "ωB97M-V": -0.94, "spread": "0.24 eV (26%)"}, "vibrations": "calculated", "desorption": {"log10_prefactor_per_second_at_400_C": 17.2, "log10_rate_constant_per_second": {"r²SCAN+rVV10": [9.5, 11.2, 12.3], "rev-vdW-DF2": [9.9, 11.6, 12.6], "optB88-vdW": [7.5, 9.7, 11.1], "HSE06-D3(BJ)": [8.6, 10.6, 11.8], "ωB97M-V": [9.5, 11.3, 12.3], "spread": [2.4, 1.9, 1.5]}}}, "fastest_reaction_by_r²SCAN+rVV10_at_400_C": {"equation": "OH* + BuSH → SBu* + H₂O", "sort": "condensation of its S–H with the face's O–H group", "lengths_at_its_top_Å": {"S–H, parting": 1.68, "Si–O, parting": 1.74, "H–O, forming": 1.16, "Si–S, forming": 2.47}, "desorption_barrier_of_the_by_product_eV": {"r²SCAN+rVV10": 0.2, "rev-vdW-DF2": 0.06, "optB88-vdW": 0.13, "HSE06-D3(BJ)": 0.06, "ωB97M-V": 0.17, "spread": "0.14 eV (70%)"}, "vibrations": "calculated", "log10_prefactor_per_second_at_400_C": 11.9}, "other_reactions": [{"equation": "BuSH → SBu* + H*, by S–H scission, opening one of the face's Si–O bonds", "notes_on_the_results": {"doubts": ["At 400 °C its product mostly falls back.", "A path with a saddle 0.12 eV lower was passed over, for its poorer product or its other stages."]}}]}}, "inhibitor_layers": {"Cu(100)": {"form": "a layer of C₄H₉S from BuSH, held by S–Cu bonds (BuSH → C₄H₉S* + ½ H₂)", "molecules_in_the_cell": 6, "molecules_per_nm2": 5.9, "height_Å": 7.5, "bonds_to_the_face": {"S–Cu": {"for_each_molecule": 3.7, "mean_Å": 2.34}}, "share_of_the_face_hidden_from_above": 1.0, "widest_opening_from_above_Å": 0.0, "widest_opening_with_one_missing_Å": 1.7, "energy_of_adding_the_first_eV": {"r²SCAN+rVV10": -2.09, "rev-vdW-DF2": -1.68, "optB88-vdW": -1.7, "spread": "0.41 eV (20%)"}, "loss_by_heat": {"equation": "C₄H₉S* → C₄H₉* + S*", "doubts": ["Some of these results are doubtful; see the notes after them."], "reaction_energy_eV": {"r²SCAN+rVV10": 0.3, "rev-vdW-DF2": 0.44, "optB88-vdW": 0.5, "spread": "0.20 eV (67%)"}, "vibrations": "calculated and estimated", "log10_rate_of_crossing_its_top_per_molecule_per_second": {"r²SCAN+rVV10": [6.3, 7.9, 8.9], "rev-vdW-DF2": [5.3, 7.1, 8.3], "optB88-vdW": [5.2, 7.1, 8.3], "spread": [1.1, 0.8, 0.6]}, "notes_on_the_results": {"doubts": ["By r²SCAN+rVV10 at 400 °C its product mostly falls back, so its rate of crossing is an upper limit on its decomposing by this path.", "In C₄H₉S* → C₄H₉* + S* nothing was followed to the gas. Its products were reached by no joined path, and may still lie far above their lowest places. So the molecule may decompose nearly as fast as it crosses that top.", "Its reaction energy is that of a lower form of the product, to which no way was calculated.", "The layer is crowded, in that its weakest molecule gains 0.6 eV less than a lone one in r²SCAN+rVV10. Any one molecule's loss can relieve that, so a fast loss may only thin the layer."]}}}, "SiO₂": {"form": "a layer of C₄H₉S from BuSH, held by S–Si bonds, in place of some of the face's OH (BuSH + OH* → C₄H₉S* + H₂O)", "molecules_in_the_cell": 5, "molecules_per_nm2": 3.4, "height_Å": 3.5, "bonds_to_the_face": {"S–Si": {"for_each_molecule": 1.0, "mean_Å": 2.11}}, "share_of_the_face_hidden_from_above": 0.94, "widest_opening_from_above_Å": 1.6, "widest_opening_with_one_missing_Å": 2.4, "face's_protons_left_in_the_cell": {"O–H": 1}, "energy_of_adding_the_first_eV": {"r²SCAN+rVV10": 0.24, "rev-vdW-DF2": 0.19, "optB88-vdW": 0.06, "HSE06-D3(BJ)": 0.06, "ωB97M-V": 0.2, "spread": "0.18 eV (75%)"}, "notes_on_the_results": {"doubts": ["By r²SCAN+rVV10 this form wouldn't be taken up in 100 s at 100 Pa and then stay for a second, between 100 and 300 °C, so the layer may not form.", "At 200 °C, with the inhibitor at 100 Pa and what it gives off at 0.1 Pa, this layer's free energy is about 1.7 eV a cell above that of the clean face, by r²SCAN+rVV10 and a lone molecule's thermal terms. So it would fill only with more of the inhibitor, or less of that gas."]}}}, "precursor_on_a_full_layer": {"Cu(100)": {"note": "These take the layer as given, though r²SCAN+rVV10 doesn't show it to stay at 250 or 400 or 550 °C.", "cell": "1.01 nm², with 148 atoms in the slab and its layer, 2×2 k-points and a cutoff of 510 eV", "doubts": ["Some of these results are doubtful; see the notes after them."], "whole_molecule": {"held_by": "the charge that it has traded with the surface, with no bond or hydrogen bond, going by distances", "shortest_distances_Å": {"its Cl to an inhibitor's H": 2.7}, "height_of_its_Mo_above_the_undisturbed_layer's_highest_heavy_atom_Å": 3.0, "bader_charge_of_the_bound_molecule_e": -0.54, "binding_energy_eV": {"r²SCAN+rVV10": -1.44, "rev-vdW-DF2": -1.13, "optB88-vdW": -1.31, "spread": "0.31 eV (22%)"}, "vibrations": "estimated", "desorption": {"log10_prefactor_per_second_at_400_C": 16.8, "log10_rate_constant_per_second": {"r²SCAN+rVV10": [4.4, 7.2, 8.9], "rev-vdW-DF2": [7.4, 9.5, 10.8], "optB88-vdW": [5.6, 8.1, 9.7], "spread": [3.0, 2.3, 1.9]}}}, "other_reactions": [{"equation": "MoCl₅ → MoCl₄* + Cl*", "doubts": ["Some of these results are doubtful; see the notes after them."], "r²SCAN+rVV10": {"reaction_energy_eV": -0.88}, "notes_on_the_results": {"doubts": ["At 400 °C its product mostly falls back.", "Its saddle wasn't followed down to the reactants and the products.", "Its product is a neutral MoCl₄ with no bond to the face or the layer, which could desorb. That wasn't calculated, so its rate isn't that of anything's staying, and leaves out any escape before that product falls back."]}}], "notes_on_the_results": {"doubts": ["The bound precursor is partly or wholly an ion, with no bond to the face or the layer. Such ions repel, so this binding holds only for about one to a cell, and doesn't show that they would fill the sites. No hybrid checked that transfer of charge, which semilocal functionals tend to overstate."]}}, "SiO₂": "It wasn't calculated, since this layer isn't shown to stay at any of these temperatures, by any of the methods."}, "precursor_on_a_layer_with_one_molecule_missing": {"Cu(100)": {"note": "These take the layer as given, though r²SCAN+rVV10 doesn't show it to stay at 250 or 400 or 550 °C.", "cell": "1.01 nm², with 134 atoms in the slab and its layer, 2×2 k-points and a cutoff of 510 eV", "doubts": ["Some of these results are doubtful; see the notes after them."], "whole_molecule": {"held_by": "the charge that it has traded with the surface, with no bond or hydrogen bond, going by distances", "shortest_distances_Å": {"its Cl to an inhibitor's H": 2.67}, "height_of_its_Mo_above_the_undisturbed_layer's_highest_heavy_atom_Å": 0.9, "bader_charge_of_the_bound_molecule_e": -0.7, "binding_energy_eV": {"r²SCAN+rVV10": -1.96, "rev-vdW-DF2": -1.52, "optB88-vdW": -1.8, "spread": "0.44 eV (22%)"}, "vibrations": "estimated", "desorption": {"log10_prefactor_per_second_at_400_C": 16.8, "log10_rate_constant_per_second": {"r²SCAN+rVV10": [-0.7, 3.2, 5.7], "rev-vdW-DF2": [3.6, 6.6, 8.4], "optB88-vdW": [0.9, 4.4, 6.7], "spread": [4.3, 3.4, 2.7]}}}, "notes_on_the_results": {"doubts": ["The whole precursor binds more strongly once it has entered between the inhibitors, which is listed as a reaction.", "The bound precursor is partly or wholly an ion, with no bond to the face or the layer. Such ions repel, so this binding holds only for about one to a cell, and doesn't show that they would fill the sites. No hybrid checked that transfer of charge, which semilocal functionals tend to overstate.", "The search met a form of the layer that lies 0.16 eV below the one that it was given, and its energies count from that."]}}, "SiO₂": "It wasn't calculated, since this layer isn't shown to stay at any of these temperatures, by any of the methods."}, "comparison": {"about": "These are calculated steps on ideal slabs, and no forecast of whether or where a film grows, even where the methods agree. A rule that we built on such steps called 22 of 50 published cases of selective deposition rightly (44%), where always saying “no selectivity” gets 25. What follows comes from the same states as the rates above. The precursor's uptake is how often an empty site gains it for at least a second. Where the bound molecule stays that long, every collision is assumed to count, less any that a calculated saddle before that state turns back. Otherwise it's the collisions times the chance of its likeliest reaction that leaves its central atom there. It has a range where a product can fall back or carry that atom off, or where the whole molecule, if it ignored its neighbours, would fill most sites but leaves within a second, as the further step that uses that state up takes a second or no time. Where r²SCAN+rVV10 has a by-product leave within that second, its calculated exit is the further step, and gives no range. By our own criterion the inhibitor stays where a lone molecule takes the layer's form within 100 s at 100 Pa, and then can't return to the gas within a second. A form that loses an H to a metal, or an acidic one to a bare metallic nitride's N or a metal's adsorbed O (whose hop to the metal is assumed), stays instead unless it's over 0.2 eV uphill in free energy, with that H adsorbed or gone as H₂ at 0.1 Pa, and always where we lack the H's energy. The layer is then taken to be complete, unless heat removes one of its molecules, or takes one over the top of a scission on a metal (other than a β hydrogen's), within a second, which may only thin it, and the precursor then has no rate. Nor has it where a form that wouldn't last crosses such a top, or loses one of two fragments other than H, sooner than it returns to the gas. Otherwise, where no form stays the surface is taken to be clean, though a few molecules may still break there, and where only another form does, whose layer wasn't calculated, the precursor has no rate. A layer is full by our own cut-off on what a further molecule gains, and a missing molecule's site is as it was before the inhibitor came. Further bonds, cross-links and reactions of a molecule's leftover ligands are left out, and only a few sorts of loss were searched. A form that has given off a by-product is assumed not to return, though on a hydroxylated oxide it might, by taking a neighbouring OH's proton.", "the_inhibitor's_fate": {"Cu(100)": {"r²SCAN+rVV10": ["thins or decomposes", "thins or decomposes", "thins or decomposes"], "rev-vdW-DF2": ["thins or decomposes", "thins or decomposes", "thins or decomposes"], "optB88-vdW": ["thins or decomposes", "thins or decomposes", "thins or decomposes"]}, "SiO₂": {"r²SCAN+rVV10": ["reacts too slowly to stay", "reacts too slowly to stay", "reacts too slowly to stay"], "rev-vdW-DF2": ["reacts too slowly to stay", "reacts too slowly to stay", "reacts too slowly to stay"], "optB88-vdW": ["reacts too slowly to stay", "reacts too slowly to stay", "reacts too slowly to stay"], "HSE06-D3(BJ)": ["reacts too slowly to stay", "reacts too slowly to stay", "reacts too slowly to stay"], "ωB97M-V": ["reacts too slowly to stay", "reacts too slowly to stay", "reacts too slowly to stay"]}}, "log10_of_the_precursor's_uptake_on_Cu(100)_over_that_on_SiO₂": {"without the inhibitor": {"r²SCAN+rVV10": [1.0, 1.8, 2.2], "rev-vdW-DF2": [2.0, 2.5, 2.8], "optB88-vdW": [0.0, 0.4, 1.0], "spread": [2.0, 2.1, 1.8]}}, "at_400_C": {"the inhibitor": "By r²SCAN+rVV10, on Cu(100) the inhibitor thins or decomposes, and on SiO₂ it reacts too slowly to stay. On Cu(100) heat breaks up a better-held molecule of the layer in very roughly 10^-8 s (C₄H₉S* → C₄H₉* + S*, +0.3 eV), though its fragments may rejoin. What that leaves can differ from the calculated gap.", "without the inhibitor": "By r²SCAN+rVV10, on Cu(100) the precursor binds by 4.4 eV and stays, and is assumed to be taken up at every collision, which is an upper limit, as any barrier on its way in is left out. On SiO₂ the precursor is taken up by reacting (O–H* + MoCl₅ → O–MoCl₄* + HCl), at about 10^2 s⁻¹. On SiO₂ that reaction may have an easier way than the one that is given, so the rate may be too low. Its calculated uptake is at least tenfold faster on Cu(100) by r²SCAN+rVV10 and rev-vdW-DF2, but within tenfold on the two by optB88-vdW. It's over 1 s⁻¹ on both by all 3 methods."}}, "run_times": {"about": "Measured hours of all the calculations that this pair draws on, most of which other records share. A card is a GPU.", "programs": ["dft", "dft", "PET-MAD-S 1.6.0", "simple-dftd3 1.7"], "r²SCAN+rVV10": {"core_hours": 1706.37}, "rev-vdW-DF2": {"core_hours": 179.44}, "optB88-vdW": {"core_hours": 145.3}, "HSE06-D3(BJ)": {"core_hours": 1.54, "card_hours": 0.15}, "ωB97M-V": {"core_hours": 0.53, "card_hours": 0.15}, "searches, and other runs": {"core_hours": 488.96, "card_hours": 0.22}}}